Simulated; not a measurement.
{"material": "amorphous SiO₂/largely crystalline HfO₂ with an oxide layer of 75% Nd and 25% Sm", "family": "dipole layers between amorphous silica and largely crystalline hafnia", "design": {"dopant": "Sm", "codopant": "Nd", "share": 75}, "added_cations_1e14_per_cm2": {"Nd": 5.44, "Sm": 1.81}, "method": "Learned potentials made this structure. NEP89 quenched the two films, and PET-MAD relaxed them, and then, with every mass set to 25 u, melted the middle of the stack at 5000 K, held it at 3200 K for 4.5 ps, cooled it to 1400 K in 9 ps and then to 100 K, and relaxed it. r²SCAN in our DFT code at 500 eV (PAW, Γ point, dipole correction) then relaxed it for up to 12 steps, towards 0.12 eV/Å. Atoms tagged 0 stayed where the potentials put them, and those tagged 2 moved as one body. The undoped stacks' and crystalline oxides' values were calculated beforehand in our DFT code, with the same PAW files. A threshold shift is the vacuum step of a blank, which is the same stack with a layer of HfO₂, less this stack's. The learned potential is poor for open 4f shells, so it melted La in place of Nd, and only the DFT relaxation tells the two apart. There Nd is trivalent, with its 4f electrons held in the core, so their levels are left out of the gap. The learned potential is poor for open 4f shells, so it melted Y in place of Sm, and only the DFT relaxation tells the two apart. There Sm is trivalent, with its 4f electrons held in the core, so their levels are left out of the gap.", "check_against_measurements": "This method missed its check: for six elements, differences between mean shifts were 0.32 V off, where 0.25 was allowed and predicting no change gives 0.44. That supports a large change's direction, and not its size. The other quantities are unchecked. No measured shift was compared for Nd. No measured shift was compared for Sm.", "limits": "There is no silicon channel, gate metal or fixed charge, and the layer was put at the interface by hand. The potentials have no explicit long-range electrostatics. PET-MAD's energies favour large dipoles more than r²SCAN's do, so it probably exaggerates differences between layers. The slab's free faces can set its gap. The melt's height is fixed by an assumed volume for each oxide, which the added thickness mostly repeats.", "note": "This is one small glass. Its step scatters from glass to glass by 0.6 to 1.2 V, depending on the layer, so only the mean of many is a prediction. A state's shares are as our DFT code divides it among the atoms, and another division would give other shares.", "caution": "Some of these results are doubtful; see the notes after them.", "zero_of_the_shifts": "The blank only adds HfO₂ to HfO₂, which should shift nothing, yet its vacuum step lies 0.26 ± 0.05 V from that of the stack with no layer, for an unknown cause. So the zero of these shifts is unsure by about that much, and those from the blank were mostly more negative than the measured ones.", "threshold_shift_of_all_cells_V": {"mean": -0.48, "standard_error": 0.07, "cells": 128, "mean_from_the_stack_with_no_layer": -0.215}, "r2SCAN": {"vacuum_step_hafnia_less_silica_eV": -0.892, "slab_gap_eV": 3.997, "highest_filled_state_shares": {"O": 0.92, "Si": 0.01, "Hf": 0.0, "Nd": 0.07, "Sm": 0.0}, "lowest_empty_state_shares": {"O": 0.46, "Si": 0.02, "Hf": 0.3, "Nd": 0.2, "Sm": 0.02}, "threshold_shift_V": -1.494, "largest_force_left_eV_per_angstrom": 0.312, "dopants": {"Nd": {"effective_coordination_number": 4.95, "oxygen_bond_angstrom": 2.37, "share_of_its_oxygens_on_Si": 0.62, "share_of_its_oxygens_on_Hf": 0.42}, "Sm": {"effective_coordination_number": 6.49, "oxygen_bond_angstrom": 2.394, "share_of_its_oxygens_on_Si": 0.38, "share_of_its_oxygens_on_Hf": 0.46}}, "Si_O_Si_bridges": 40, "oxygens_on_one_Si": 16, "O_O_bonds": 0}, "structure_from_the_learned_potentials": {"cell_angstrom": [10.5, 10.5, 29.0], "elements": "O Si Si Si O O O Si O O O Si Si O Si O Si Si Si O Si O O Si O O O Si Si O O O O O Si O O Si O O Si O O O O Si O O Si O O O O Si O Si O O O Si Si O O Si O O O O O O O O Hf O O Hf O O O O Hf O O Hf Hf O Hf O O O Hf O Hf O O O O O Hf O Hf O O O Hf O O Hf O O Hf Hf O O Hf O O O O Hf Hf O O O O Hf O Hf O O Hf O O O Hf O O O Hf O Hf O O Hf Nd O Nd O Nd O O O O O Sm Nd O O Sm O O O Nd Nd", "tags": "11100011111001000110111001011001110001011000001100101011000001110010000121212211121221122211111221212111221211112122221122111122221211222222112111111111111111111111", "positions_angstrom": [[6.329, 4.175, 11.855], [7.436, 4.321, 10.672], [6.602, 7.094, 9.068], [1.159, 3.825, 5.862], [6.919, 7.622, 5.878], [6.469, 1.469, 6.099], [5.286, 5.156, 16.177], [5.121, 8.175, 13.43], [2.631, 1.95, 11.416], [6.128, 8.135, 10.266], [6.002, 9.286, 12.584], [8.874, 3.632, 6.187], [10.361, 4.846, 8.363], [3.114, 2.644, 15.315], [3.841, 4.795, 5.666], [1.033, 4.197, 7.449], [7.846, 0.888, 6.776], [8.046, 1.179, 9.848], [6.236, 2.684, 12.68], [4.77, 3.497, 5.267], [10.33, 4.112, 11.421], [9.652, 0.987, 9.852], [3.628, 8.743, 13.632], [8.081, 8.376, 6.761], [1.217, 0.791, 8.099], [0.06, 4.181, 9.818], [1.856, 8.238, 7.279], [5.727, 0.475, 16.868], [0.353, 0.056, 9.246], [8.982, 2.022, 6.481], [10.392, 9.069, 8.731], [8.784, 4.64, 11.543], [8.332, 8.185, 11.802], [7.297, 0.064, 10.782], [2.26, 1.358, 6.996], [3.602, 4.779, 7.265], [3.718, 9.927, 8.489], [1.182, 1.293, 11.789], [2.317, 4.683, 5.073], [7.646, 2.779, 10.068], [0.643, 9.737, 14.199], [7.567, 8.204, 8.321], [1.594, 2.268, 5.847], [10.159, 4.002, 5.236], [4.715, 6.122, 5.344], [6.066, 3.047, 6.15], [0.64, 8.251, 13.534], [7.65, 2.091, 13.076], [0.318, 7.854, 7.755], [0.245, 6.421, 8.528], [1.228, 0.095, 10.644], [8.157, 9.908, 6.22], [7.602, 5.082, 14.633], [4.162, 3.597, 8.207], [5.613, 3.084, 14.124], [7.071, 9.02, 11.35], [7.372, 3.883, 5.626], [3.384, 2.216, 7.808], [7.768, 0.681, 8.362], [3.17, 9.232, 7.113], [5.41, 7.195, 6.354], [4.025, 3.721, 9.824], [7.14, 5.645, 9.736], [3.809, 3.101, 11.342], [5.585, 6.609, 7.869], [2.811, 0.039, 6.22], [5.065, 2.045, 11.708], [9.612, 7.793, 6.634], [8.996, 4.578, 7.51], [4.389, 8.449, 6.422], [5.712, 3.369, 7.722], [4.277, 10.351, 16.582], [4.227, 0.078, 23.498], [1.744, 7.176, 17.951], [5.699, 0.079, 22.113], [3.085, 10.456, 19.768], [2.934, 8.836, 23.87], [8.219, 7.077, 21.919], [5.562, 2.156, 16.817], [6.924, 8.865, 20.325], [4.014, 3.766, 16.801], [8.222, 3.578, 21.92], [10.319, 5.266, 16.059], [4.227, 3.579, 23.501], [6.811, 5.331, 22.404], [2.108, 5.282, 20.035], [0.618, 5.433, 17.849], [5.694, 7.08, 22.111], [0.128, 1.828, 23.921], [0.127, 8.83, 23.923], [5.946, 2.426, 18.943], [8.451, 7.794, 15.229], [8.742, 3.884, 19.761], [4.617, 4.019, 18.804], [0.222, 3.595, 18.702], [2.974, 0.08, 21.912], [5.375, 8.827, 23.926], [2.354, 4.814, 16.898], [9.479, 3.578, 23.501], [4.279, 1.652, 19.926], [1.56, 5.333, 22.399], [9.405, 1.754, 19.877], [9.751, 10.123, 14.928], [9.429, 8.892, 19.918], [1.564, 1.83, 22.398], [0.443, 7.082, 22.108], [1.71, 8.922, 20.349], [6.814, 1.829, 22.406], [1.675, 1.727, 20.235], [7.638, 3.43, 18.169], [2.662, 7.354, 19.72], [8.234, 7.359, 19.768], [5.699, 3.58, 22.114], [7.308, 5.339, 20.28], [1.563, 8.831, 22.396], [0.448, 0.08, 22.107], [0.125, 5.33, 23.924], [5.372, 5.33, 23.927], [7.809, 7.961, 17.771], [2.896, 3.337, 19.755], [9.477, 7.079, 23.5], [8.225, 0.073, 21.92], [1.84, 0.1, 18.163], [0.591, 1.897, 16.422], [3.973, 8.713, 19.174], [8.205, 10.477, 19.77], [2.972, 3.581, 21.917], [9.482, 0.076, 23.5], [8.185, 5.331, 23.874], [8.188, 1.831, 23.875], [2.391, 1.036, 16.363], [2.932, 5.335, 23.87], [9.261, 0.156, 17.867], [5.593, 7.607, 14.909], [6.812, 8.829, 22.404], [2.967, 7.088, 21.914], [0.446, 3.581, 22.108], [2.935, 1.832, 23.869], [4.224, 7.081, 23.499], [5.375, 1.829, 23.926], [0.313, 1.54, 18.476], [6.38, 0.4, 18.37], [8.185, 8.828, 23.877], [8.534, 9.474, 16.373], [3.906, 9.958, 10.636], [0.167, 2.577, 11.887], [7.612, 2.888, 15.329], [2.848, 8.164, 10.638], [3.172, 7.917, 15.922], [2.952, 6.007, 14.509], [1.79, 9.806, 15.379], [1.072, 0.5, 13.184], [9.544, 5.808, 19.129], [5.014, 6.856, 12.495], [5.064, 5.219, 13.895], [1.407, 4.169, 14.762], [6.936, 0.086, 15.85], [0.558, 5.129, 12.447], [7.092, 6.474, 16.278], [7.053, 1.843, 20.391], [3.514, 4.276, 12.378], [2.789, 2.428, 17.913], [9.135, 6.757, 13.392], [2.46, 6.85, 12.248]]}, "structure_after_r2SCAN": {"cell_angstrom": [10.5, 10.5, 29.0], "elements": "O Si Si Si O O O Si O O O Si Si O Si O Si Si Si O Si O O Si O O O Si Si O O O O O Si O O Si O O Si O O O O Si O O Si O O O O Si O Si O O O Si Si O O Si O O O O O O O O Hf O O Hf O O O O Hf O O Hf Hf O Hf O O O Hf O Hf O O O O O Hf O Hf O O O Hf O O Hf O O Hf Hf O O Hf O O O O Hf Hf O O O O Hf O Hf O O Hf O O O Hf O O O Hf O Hf O O Hf Nd O Nd O Nd O O O O O Sm Nd O O Sm O O O Nd Nd", "tags": "11100011111001000110111001011001110001011000001100101011000001110010000121212211121221122211111221212111221211112122221122111122221211222222112111111111111111111111", "positions_angstrom": [[6.295, 4.181, 11.76], [7.426, 4.329, 10.61], [6.584, 7.115, 9.056], [1.159, 3.825, 5.862], [6.919, 7.622, 5.878], [6.469, 1.469, 6.099], [5.464, 5.171, 16.09], [4.938, 8.281, 13.214], [2.531, 2.007, 11.327], [6.039, 8.193, 10.176], [5.757, 9.434, 12.366], [8.874, 3.632, 6.187], [10.361, 4.846, 8.363], [3.077, 2.656, 14.965], [3.841, 4.795, 5.666], [1.033, 4.197, 7.449], [7.846, 0.888, 6.776], [8.069, 1.197, 9.835], [6.156, 2.676, 12.556], [4.77, 3.497, 5.267], [10.298, 4.092, 11.399], [9.682, 1.028, 9.82], [3.407, 8.784, 13.335], [8.081, 8.376, 6.761], [1.217, 0.791, 8.099], [0.079, 4.17, 9.812], [1.856, 8.238, 7.279], [5.644, 0.507, 16.528], [0.353, 0.051, 9.231], [8.982, 2.022, 6.481], [10.392, 9.069, 8.731], [8.767, 4.653, 11.498], [8.088, 8.113, 11.879], [7.371, 0.062, 10.759], [2.26, 1.358, 6.996], [3.602, 4.779, 7.265], [3.718, 9.927, 8.489], [1.137, 1.291, 11.745], [2.317, 4.683, 5.073], [7.665, 2.801, 10.003], [0.596, 9.626, 14.028], [7.567, 8.204, 8.321], [1.594, 2.268, 5.847], [10.159, 4.002, 5.236], [4.715, 6.122, 5.344], [6.066, 3.047, 6.15], [0.593, 8.16, 13.319], [7.56, 2.019, 12.871], [0.318, 7.854, 7.755], [0.245, 6.421, 8.528], [1.221, 0.062, 10.629], [8.157, 9.908, 6.22], [7.733, 4.938, 14.434], [4.162, 3.597, 8.207], [5.587, 3.1, 14.01], [6.966, 9.06, 11.291], [7.372, 3.883, 5.626], [3.384, 2.216, 7.808], [7.768, 0.681, 8.362], [3.17, 9.232, 7.113], [5.41, 7.195, 6.354], [3.98, 3.777, 9.797], [7.147, 5.682, 9.719], [3.72, 3.141, 11.294], [5.585, 6.609, 7.869], [2.811, 0.039, 6.22], [4.962, 2.072, 11.618], [9.612, 7.793, 6.634], [8.996, 4.578, 7.51], [4.389, 8.449, 6.422], [5.712, 3.369, 7.722], [4.204, 10.392, 16.174], [4.185, 0.196, 23.086], [1.822, 7.193, 17.565], [5.657, 0.198, 21.702], [2.993, 10.653, 19.322], [2.892, 8.954, 23.459], [8.177, 7.196, 21.507], [5.564, 2.186, 16.476], [6.872, 8.962, 19.937], [4.064, 3.791, 16.404], [8.18, 3.697, 21.508], [10.338, 5.342, 15.805], [4.185, 3.697, 23.089], [6.769, 5.45, 21.993], [1.953, 5.421, 19.676], [0.626, 5.503, 17.594], [5.652, 7.198, 21.699], [0.086, 1.946, 23.51], [0.085, 8.948, 23.512], [5.742, 2.456, 18.621], [8.476, 7.584, 15.164], [8.627, 3.85, 19.363], [4.538, 4.111, 18.473], [0.124, 3.654, 18.432], [2.932, 0.198, 21.501], [5.333, 8.946, 23.515], [2.287, 4.534, 16.94], [9.437, 3.697, 23.09], [4.245, 1.79, 19.757], [1.518, 5.451, 21.988], [9.356, 1.771, 19.522], [9.663, 9.992, 14.674], [9.392, 9.01, 19.502], [1.522, 1.949, 21.986], [0.401, 7.2, 21.697], [1.713, 9.044, 19.931], [6.772, 1.947, 21.995], [1.626, 1.835, 19.791], [7.608, 3.55, 17.667], [2.698, 7.498, 19.339], [8.198, 7.472, 19.421], [5.657, 3.698, 21.702], [7.264, 5.42, 19.864], [1.521, 8.95, 21.985], [0.406, 0.199, 21.696], [0.083, 5.448, 23.512], [5.33, 5.448, 23.515], [7.65, 8.037, 17.516], [2.766, 3.491, 19.293], [9.435, 7.198, 23.089], [8.183, 0.191, 21.509], [1.638, 0.163, 17.783], [0.581, 2.055, 16.069], [3.897, 8.88, 18.649], [8.12, 10.553, 19.355], [2.93, 3.7, 21.505], [9.44, 0.195, 23.088], [8.143, 5.45, 23.463], [8.146, 1.95, 23.464], [2.35, 1.054, 15.989], [2.89, 5.453, 23.458], [9.08, 0.251, 17.443], [5.433, 7.767, 14.661], [6.77, 8.948, 21.992], [2.925, 7.207, 21.503], [0.404, 3.7, 21.697], [2.893, 1.95, 23.458], [4.182, 7.199, 23.087], [5.333, 1.947, 23.515], [0.17, 1.561, 18.052], [6.217, 0.432, 18.064], [8.143, 8.947, 23.465], [8.354, 9.356, 16.059], [3.687, 9.75, 10.644], [0.099, 2.565, 11.907], [7.603, 2.694, 15.094], [2.584, 7.982, 10.482], [3.276, 8.042, 15.77], [3.016, 5.909, 14.583], [1.705, 9.697, 15.231], [1.071, 0.47, 13.124], [9.294, 5.895, 18.462], [4.832, 6.962, 12.265], [5.289, 5.384, 13.787], [1.422, 4.186, 14.588], [6.842, 0.1, 15.515], [0.529, 5.106, 12.433], [7.633, 5.914, 16.516], [7.07, 2.107, 19.945], [3.428, 4.333, 12.314], [3.104, 2.182, 17.559], [9.144, 6.681, 13.294], [2.401, 6.774, 12.227]]}, "notes_on_the_results": {"known_limit": "Where our DFT code holds a lanthanide's 4f shell in the core, it uses pslibrary's PAW files with an added f projector. That projector was set by agreement with VASP, so a repeat in VASP isn't wholly independent. "}, "run_times": ["melt and quench of 2 cells with the learned potential PET-MAD, 64 runs (164 atoms): 2,916 to 4,838 s each on 4 vCPUs (AMD EPYC, Intel Xeon).", "r²SCAN relaxation in our DFT code, 128 runs (164 atoms): 154 to 1,115 s each on 16 vCPUs (AMD EPYC, Intel Xeon).", "HSE06 single point in our DFT code, 4 runs (164 atoms): 474 to 1,267 s each on 16 vCPUs (AMD EPYC, Intel Xeon)."]}